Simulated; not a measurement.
{"formula": "Nb6P2N", "space_group": "C2/m", "property": "electric field gradients and quadrupole couplings", "method": {"name": "r²SCAN", "program": "dft", "known_error": "In our tests on 74 crystals, 83 quadrupole couplings of various elements lay typically 10% from the measured ones, and within 25% four times in five, though small ones can be far off."}, "notes": ["The gradients are for atoms at rest. Vzz is the tensor's principal value of largest size. A coupling is the size of eQVzz/h, for the isotope's tabulated quadrupole moment Q (Stone, IAEA, INDC(NDS)-0833, 2021). A site's number counts its element's sites in the structure's order."], "caution": "Some of these results are doubtful; see the notes after them.", "values": {"sites": {"Nb1": {"Vzz_1e21_V_per_m2": 6.27, "asymmetry": 0.4, "Vzz_axis": "at 84° to its shortest bond (to N)", "isotope": "93Nb", "quadrupole_coupling_size_MHz": 48.5, "highest_NQR_line_MHz": 7.98}, "Nb2": {"Vzz_1e21_V_per_m2": -1.39, "asymmetry": 0.06, "Vzz_axis": "at 89° to its shortest bond (to P)", "isotope": "93Nb", "quadrupole_coupling_size_MHz": 10.8, "highest_NQR_line_MHz": 1.79}, "Nb3": {"Vzz_1e21_V_per_m2": -4.89, "asymmetry": 0.58, "Vzz_axis": "at 78° to its shortest bond (to N)", "isotope": "93Nb", "quadrupole_coupling_size_MHz": 37.8, "highest_NQR_line_MHz": 6.13}, "P": {"Vzz_1e21_V_per_m2": 1.45, "asymmetry": 0.11}, "N": {"Vzz_1e21_V_per_m2": -0.35, "asymmetry": 0.2, "isotope": "14N", "quadrupole_coupling_size_MHz": 0.172, "highest_NQR_line_MHz": 0.138}}}, "structure": {"cell": {"a": 10.411, "b": 3.353, "c": 7.759, "beta": 91.35}, "sites": [["Nb", "4i", 0.0467, 0, 0.7265], ["Nb", "4i", 0.3521, 0, 0.5654], ["Nb", "4i", 0.3694, 0, 0.9497], ["P", "4i", 0.2619, 0, 0.2459], ["N", "2a", 0, 0, 0]], "relaxed_in": "r²SCAN", "starting_structure": "a calculated one from the Alexandria database"}, "ground_state": {"method": "r²SCAN", "program": "dft", "energy_above_hull_meV_per_atom": 67, "magnetic_order": "none"}, "notes_on_the_results": {"notes": ["By Löwdin's projections, Nb1's d orbitals hold 4.23 electrons, and dxy + dx²−y² − (dxz + dyz)/2 − dz² is +0.02, with z along the axis of Vzz; Nb2's d orbitals hold 4.39 electrons, and dxy + dx²−y² − (dxz + dyz)/2 − dz² is −0.05, with z along the axis of Vzz; Nb3's d orbitals hold 4.27 electrons, and dxy + dx²−y² − (dxz + dyz)/2 − dz² is −0.24, with z along the axis of Vzz. These counts move charge from anions to cations, so they compare only between sites with like neighbours, and to about 0.03 electron. A positive imbalance makes Vzz more positive, but uneven p orbitals, which aren't counted, often outweigh it.", "At P and N, a coarser mesh of k-points may change the gradient by up to a quarter, or by 0.04 × 10²¹ V/m² where it is small."]}, "run_times": {"this_property": ["r²SCAN single point with electric field gradients, 2 runs (9 atoms): 16 s (1,440 k-points) and 29 s (3,024 k-points) on 16 vCPUs (AMD EPYC).", "r²SCAN single point (9 atoms, 750 k-points): 12 s on 16 vCPUs (AMD EPYC).", "Together these used 15 vCPU-minutes."]}}